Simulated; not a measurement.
{"material": "amorphous Si₀.₉Hf₀.₁O₂ on GaP", "family": "amorphous insulators on silicon, germanium and other cubic channels", "design": {"channel": "GaP", "host": "Si", "guest": "Hf", "share": 0.1, "nitrogen": 0}, "what": "one periodic stack of amorphous Si₀.₉Hf₀.₁O₂ and GaP(001), with two interfaces", "formula": "Ga48Hf4O100P40Si40", "method": "A stack is periodic, with two abrupt interfaces on GaP(001), and has no native oxide, interlayer, hydrogen or fixed charge. Both of the channel's faces end in Ga. The insulator has just enough extra anions to take the electrons of the faces' cut bonds. The insulator was melted and quenched between the faces by the learned potential PET-MAD, with every mass set to 25 u, under restraints that keep the channel whole, its back bonds free of anions, the anions apart and the film unpolarised. Then r²SCAN relaxed it for up to about eight steps at one k-point, with the channel's inner planes held, and lined up the two sides by the potentials at their atoms. The insulator's edges are medians over 6 cells of the glass alone, which PET-MAD quenched and r²SCAN relaxed. They are from PBE0 with 1/ε∞ of exact exchange, in one snapshot of PET-MAD's zero-point and 300 K vibrations. The channel's edges are HSE06's at r²SCAN's lattice, with the valence edge raised as spin–orbit coupling raises r²SCAN's. The code is our DFT code, but for the channel's lattice and spin–orbit shift and the glass's ε∞, which are VASP's.", "check_against_measurements": {"summary": "This method failed its check, against internal photoemission from one group on 12 channels and photoemission from seven groups on silicon. Between channels, a change in the insulator's conduction edge over the channel's valence edge was 0.68 eV off (root mean square), where 0.5 was allowed and predicting no change gives 0.70. A change of insulator was 0.69 eV off for electrons, against 0.64, and 0.87 for holes, against 0.92. Without silica, both were about twice as far off as predicting no change. Against internal photoemission, the conduction edges of insulators other than silica lay 0.5 eV too low on silicon, on average, and 0.5 eV too high on germanium. Barriers for holes were 0.7 eV too high on average, and Al₂O₃'s and HfO₂'s on silicon 0.9 to 2.3 eV too high. Nine of the alloy channels weren't compared, SiGe among them. The channel's gap, which the barrier for electrons subtracts, is unchecked, as are the density, the permittivity and the bonds.", "properties": {}}, "caveats": ["The potential feels no long-range field, and it sets where the ions near the interface end up, and so the interface's dipole. Melting eight pairs again in r²SCAN moved their mean barriers by up to 0.7 eV, and the standard errors leave that out.", "A stack has a gap if r²SCAN gives it over 0.3 eV at its one k-point. The others are averaged in, and the mean is unsound if they are the majority.", "By our own rule, a cell is partly crystallised if its cations' strongest Bragg peak is over half a perfect crystal's. Glassy ones have 0.15 to 0.4 of it, and some lie between.", "The hybrid's gaps of these glasses can miss those of real films by about 2 eV either way. Silica's is 9.9 eV against a measured 8.9 (Afanas'ev and Stesmans, 2000)."], "this_stack": {"electron_barrier_ev": 2.484, "hole_barrier_ev": 4.411, "r2scan_gap_at_one_k_point_ev": 2.169}, "mean_of_all_stacks": {"electron_barrier_ev": 2.762, "hole_barrier_ev": 4.133, "percent_with_a_gap": 100.0}, "partly_crystallised": false, "strongest_bragg_peak_of_the_cations": 0.17, "mean_atom_of_the_channel_faces": {"bonds_to_insulator_anions": 1.875, "bonds_to_insulator_cations": 0.062, "bonds_along_the_face": 0.0, "share_with_under_four_bonds": 0.125}, "largest_force_left_ev_angstrom": 0.089, "quench_ps": 13.8, "structure_from_learned_potential": {"lattice_angstrom": [[10.9, 0.0, 0.0], [0.0, 10.9, 0.0], [0.0, 0.0, 32.212]], "sites_fractional": [["Ga", 0.0242, 0.0091, 0.4213], ["Ga", 0.2192, 0.2163, 0.41], ["Ga", 0.9889, 0.4901, 0.426], ["Ga", 0.2202, 0.7118, 0.423], ["Ga", 0.5247, 0.0203, 0.4208], ["Ga", 0.7743, 0.2674, 0.4214], ["Ga", 0.5181, 0.4892, 0.4183], ["Ga", 0.7196, 0.71, 0.4299], ["P", 0.1206, 0.3781, 0.3799], ["P", 0.3864, 0.1286, 0.3787], ["P", 0.1312, 0.8654, 0.3806], ["P", 0.3735, 0.6131, 0.3824], ["P", 0.6371, 0.3697, 0.3766], ["P", 0.8797, 0.1203, 0.3813], ["P", 0.6298, 0.8668, 0.3841], ["P", 0.8705, 0.6222, 0.383], ["Ga", 0.9967, 0.2478, 0.3381], ["Ga", 0.2538, 0.9947, 0.3386], ["Ga", 0.9959, 0.7491, 0.3396], ["Ga", 0.2496, 0.4978, 0.3378], ["Ga", 0.5032, 0.2539, 0.3361], ["Ga", 0.7514, 0.996, 0.34], ["Ga", 0.4977, 0.7497, 0.3405], ["Ga", 0.7558, 0.5035, 0.3371], ["P", 0.125, 0.125, 0.2961], ["P", 0.375, 0.375, 0.2961], ["P", 0.125, 0.625, 0.2961], ["P", 0.375, 0.875, 0.2961], ["P", 0.625, 0.125, 0.2961], ["P", 0.875, 0.375, 0.2961], ["P", 0.625, 0.625, 0.2961], ["P", 0.875, 0.875, 0.2961], ["Ga", 0.0, 0.0, 0.2538], ["Ga", 0.25, 0.25, 0.2538], ["Ga", 0.0, 0.5, 0.2538], ["Ga", 0.25, 0.75, 0.2538], ["Ga", 0.5, 0.0, 0.2538], ["Ga", 0.75, 0.25, 0.2538], ["Ga", 0.5, 0.5, 0.2538], ["Ga", 0.75, 0.75, 0.2538], ["P", 0.125, 0.375, 0.2115], ["P", 0.375, 0.125, 0.2115], ["P", 0.125, 0.875, 0.2115], ["P", 0.375, 0.625, 0.2115], ["P", 0.625, 0.375, 0.2115], ["P", 0.875, 0.125, 0.2115], ["P", 0.625, 0.875, 0.2115], ["P", 0.875, 0.625, 0.2115], ["Ga", 0.0, 0.25, 0.1692], ["Ga", 0.25, 0.0, 0.1692], ["Ga", 0.0, 0.75, 0.1692], ["Ga", 0.25, 0.5, 0.1692], ["Ga", 0.5, 0.25, 0.1692], ["Ga", 0.75, 0.0, 0.1692], ["Ga", 0.5, 0.75, 0.1692], ["Ga", 0.75, 0.5, 0.1692], ["P", 0.125, 0.125, 0.1269], ["P", 0.375, 0.375, 0.1269], ["P", 0.125, 0.625, 0.1269], ["P", 0.375, 0.875, 0.1269], ["P", 0.625, 0.125, 0.1269], ["P", 0.875, 0.375, 0.1269], ["P", 0.625, 0.625, 0.1269], ["P", 0.875, 0.875, 0.1269], ["Ga", 0.0043, 0.9937, 0.0853], ["Ga", 0.2533, 0.2476, 0.0837], ["Ga", 1.0, 0.5013, 0.0837], ["Ga", 0.253, 0.752, 0.0835], ["Ga", 0.4995, 0.0011, 0.0821], ["Ga", 0.7526, 0.2478, 0.0828], ["Ga", 0.5062, 0.4946, 0.0844], ["Ga", 0.7516, 0.7486, 0.0836], ["P", 0.128, 0.3763, 0.0406], ["P", 0.372, 0.1272, 0.0366], ["P", 0.1313, 0.8769, 0.0406], ["P", 0.3897, 0.6311, 0.043], ["P", 0.6323, 0.3796, 0.0384], ["P", 0.8746, 0.1108, 0.0455], ["P", 0.6299, 0.877, 0.0418], ["P", 0.877, 0.6228, 0.0409], ["Ga", 0.0056, 0.2271, 0.0055], ["Ga", 0.2127, 0.028, 0.9948], ["Ga", 0.99, 0.7637, 0.0009], ["Ga", 0.2822, 0.4868, 0.0074], ["Ga", 0.4934, 0.2684, 0.9976], ["Ga", 0.7756, 0.9741, 0.9972], ["Ga", 0.529, 0.7417, 0.9977], ["Ga", 0.7394, 0.5261, 0.9942], ["O", 0.2922, 0.823, 0.7825], ["O", 0.4586, 0.5204, 0.7693], ["O", 0.8643, 0.54, 0.5683], ["O", 0.2406, 0.9688, 0.9318], ["O", 0.1337, 0.1189, 0.4419], ["O", 0.3401, 0.7802, 0.8907], ["O", 0.0558, 0.1146, 0.8889], ["O", 0.7583, 0.5047, 0.8518], ["O", 0.1318, 0.2778, 0.772], ["O", 0.1472, 0.9181, 0.5886], ["O", 0.6042, 0.1034, 0.8763], ["Si", 0.3767, 0.1471, 0.5896], ["Si", 0.7338, 0.9985, 0.7127], ["O", 0.5414, 0.3708, 0.6351], ["O", 0.7328, 0.9986, 0.663], ["Si", 0.3254, 0.6457, 0.662], ["O", 0.2794, 0.1962, 0.7136], ["Si", 0.203, 0.1615, 0.7547], ["O", 0.8805, 0.7036, 0.7284], ["O", 0.6523, 0.1387, 0.4487], ["O", 0.8705, 0.3018, 0.9835], ["O", 0.8026, 0.7892, 0.7999], ["O", 0.9563, 0.0733, 0.8089], ["O", 0.4338, 0.9522, 0.8312], ["O", 0.0681, 0.427, 0.7098], ["Si", 0.8585, 0.3381, 0.9357], ["O", 0.5307, 0.1976, 0.9491], ["Si", 0.0062, 0.779, 0.7282], ["Si", 0.1678, 0.7724, 0.5949], ["O", 0.9681, 0.9033, 0.4594], ["O", 0.8273, 0.9445, 0.868], ["O", 0.4683, 0.845, 0.5279], ["Si", 0.0513, 0.2676, 0.8812], ["Si", 0.2726, 0.6488, 0.8816], ["O", 0.4746, 0.9738, 0.9187], ["O", 0.2869, 0.7576, 0.4748], ["O", 0.6932, 0.3599, 0.5715], ["O", 0.6836, 0.985, 0.8091], ["O", 0.7994, 0.2341, 0.9055], ["O", 0.8829, 0.8856, 0.5345], ["Si", 0.005, 0.5554, 0.5848], ["Si", 0.5655, 0.5117, 0.6491], ["O", 0.5837, 0.6242, 0.4536], ["O", 0.3667, 0.1712, 0.639], ["O", 0.0378, 0.8739, 0.9036], ["O", 0.0121, 0.8719, 0.7675], ["O", 0.701, 0.8623, 0.7274], ["O", 0.6478, 0.9235, 0.5875], ["O", 0.2543, 0.7505, 0.6354], ["O", 0.8222, 0.7135, 0.4747], ["Si", 0.72, 0.0301, 0.6146], ["O", 0.3277, 0.59, 0.8386], ["Si", 0.5347, 0.951, 0.5557], ["Si", 0.7202, 0.5077, 0.5726], ["O", 0.9705, 0.4586, 0.7823], ["O", 0.1521, 0.0718, 0.6576], ["O", 0.6527, 0.6572, 0.9703], ["Si", 0.3678, 0.8768, 0.9278], ["O", 0.2525, 0.9634, 0.5156], ["O", 0.0026, 0.3502, 0.9194], ["Hf", 0.2246, 0.6007, 0.512], ["O", 0.8882, 0.8717, 0.9779], ["Si", 0.582, 0.0762, 0.9277], ["Si", 0.1274, 0.9743, 0.6931], ["Si", 0.3423, 0.4959, 0.7994], ["O", 0.4191, 0.9494, 0.4562], ["O", 0.9487, 0.2817, 0.8449], ["O", 0.2505, 0.9101, 0.7094], ["Si", 0.13, 0.9815, 0.8935], ["Si", 0.7398, 0.8652, 0.8382], ["O", 0.5193, 0.1569, 0.8024], ["O", 0.5828, 0.0548, 0.5229], ["O", 0.6599, 0.769, 0.8646], ["O", 0.6888, 0.42, 0.7673], ["O", 0.2416, 0.1441, 0.5694], ["Si", 0.7575, 0.7503, 0.7542], ["Si", 0.2433, 0.1902, 0.6646], ["Si", 0.6509, 0.1149, 0.7855], ["Si", 0.901, 0.0303, 0.5464], ["O", 0.6984, 0.0211, 0.9497], ["O", 0.2362, 0.5289, 0.6639], ["Hf", 0.8334, 0.1212, 0.8568], ["O", 0.4043, 0.4137, 0.9731], ["O", 0.3992, 0.5567, 0.5112], ["Si", 0.1723, 0.0212, 0.553], ["Si", 0.4265, 0.4716, 0.9247], ["O", 0.7277, 0.9263, 0.474], ["Si", 0.4836, 0.0867, 0.8454], ["O", 0.5316, 0.4101, 0.469], ["O", 0.6731, 0.5598, 0.6175], ["O", 0.1679, 0.3055, 0.6484], ["O", 0.6506, 0.6534, 0.7572], ["Si", 0.9689, 0.0133, 0.7658], ["O", 0.6392, 0.5579, 0.5331], ["Si", 0.0239, 0.7253, 0.9113], ["Si", 0.2633, 0.781, 0.7353], ["O", 0.2383, 0.7251, 0.5541], ["Si", 0.0956, 0.4212, 0.7597], ["O", 0.8172, 0.1134, 0.514], ["O", 0.3053, 0.5592, 0.9209], ["O", 0.3955, 0.8112, 0.9708], ["O", 0.8765, 0.3785, 0.4457], ["Si", 0.3578, 0.8796, 0.4944], ["O", 0.0386, 0.6975, 0.5975], ["O", 0.7507, 0.2101, 0.8063], ["O", 0.0993, 0.5164, 0.5476], ["O", 0.1126, 0.1417, 0.9741], ["O", 0.1253, 0.5885, 0.453], ["O", 0.4505, 0.6026, 0.64], ["O", 0.1335, 0.7049, 0.7307], ["O", 0.8869, 0.6817, 0.9015], ["Si", 0.3271, 0.2963, 0.8604], ["Hf", 0.8203, 0.3964, 0.8102], ["Si", 0.6952, 0.0636, 0.4907], ["O", 0.1833, 0.3155, 0.868], ["O", 0.2166, 0.5004, 0.772], ["O", 0.0887, 0.0691, 0.735], ["O", 0.4286, 0.0098, 0.5839], ["O", 0.2719, 0.0691, 0.7848], ["O", 0.0712, 0.6911, 0.9576], ["O", 0.6455, 0.0984, 0.7355], ["Si", 0.1199, 0.4387, 0.6631], ["O", 0.3582, 0.6995, 0.7084], ["Si", 0.5895, 0.2859, 0.5974], ["O", 0.867, 0.0363, 0.7307], ["Si", 0.2959, 0.9446, 0.8127], ["O", 0.3587, 0.3565, 0.816], ["O", 0.1261, 0.6643, 0.8789], ["Si", 0.5404, 0.5359, 0.4964], ["O", 0.1951, 0.9507, 0.8491], ["O", 0.5898, 0.5075, 0.6981], ["Si", 0.8563, 0.852, 0.4861], ["O", 0.0209, 0.4778, 0.628], ["O", 0.4092, 0.3551, 0.8954], ["O", 0.0398, 0.0716, 0.5388], ["O", 0.6463, 0.1578, 0.6127], ["Hf", 0.714, 0.6186, 0.898], ["O", 0.5459, 0.5408, 0.9104], ["O", 0.854, 0.0479, 0.5936], ["O", 0.3609, 0.1528, 0.8624], ["O", 0.0205, 0.8735, 0.6875], ["O", 0.4675, 0.25, 0.5703], ["Si", 0.5953, 0.5189, 0.7486], ["O", 0.7833, 0.4691, 0.9399]]}, "structure_after_r2scan": {"lattice_angstrom": [[10.9, 0.0, 0.0], [0.0, 10.9, 0.0], [0.0, 0.0, 32.212]], "sites_fractional": [["Ga", 0.022, 0.0143, 0.4227], ["Ga", 0.2203, 0.2181, 0.4114], ["Ga", 0.9891, 0.4908, 0.4264], ["Ga", 0.2179, 0.7164, 0.4234], ["Ga", 0.5217, 0.0246, 0.4214], ["Ga", 0.7739, 0.2715, 0.4219], ["Ga", 0.5159, 0.4942, 0.4201], ["Ga", 0.72, 0.7153, 0.4309], ["P", 0.1219, 0.3796, 0.3806], ["P", 0.3853, 0.1307, 0.3784], ["P", 0.1274, 0.8688, 0.3816], ["P", 0.3718, 0.6165, 0.3836], ["P", 0.6348, 0.3743, 0.378], ["P", 0.8785, 0.1235, 0.3819], ["P", 0.6294, 0.8705, 0.3854], ["P", 0.8693, 0.6247, 0.3842], ["Ga", 0.9977, 0.249, 0.3383], ["Ga", 0.2527, 0.9958, 0.3387], ["Ga", 0.9957, 0.7495, 0.3396], ["Ga", 0.2506, 0.4992, 0.338], ["Ga", 0.5042, 0.2555, 0.3362], ["Ga", 0.7514, 0.9973, 0.3401], ["Ga", 0.4988, 0.751, 0.3408], ["Ga", 0.7558, 0.5043, 0.3375], ["P", 0.125, 0.125, 0.2961], ["P", 0.375, 0.375, 0.2961], ["P", 0.125, 0.625, 0.2961], ["P", 0.375, 0.875, 0.2961], ["P", 0.625, 0.125, 0.2961], ["P", 0.875, 0.375, 0.2961], ["P", 0.625, 0.625, 0.2961], ["P", 0.875, 0.875, 0.2961], ["Ga", 0.0, 0.0, 0.2538], ["Ga", 0.25, 0.25, 0.2538], ["Ga", 0.0, 0.5, 0.2538], ["Ga", 0.25, 0.75, 0.2538], ["Ga", 0.5, 0.0, 0.2538], ["Ga", 0.75, 0.25, 0.2538], ["Ga", 0.5, 0.5, 0.2538], ["Ga", 0.75, 0.75, 0.2538], ["P", 0.125, 0.375, 0.2115], ["P", 0.375, 0.125, 0.2115], ["P", 0.125, 0.875, 0.2115], ["P", 0.375, 0.625, 0.2115], ["P", 0.625, 0.375, 0.2115], ["P", 0.875, 0.125, 0.2115], ["P", 0.625, 0.875, 0.2115], ["P", 0.875, 0.625, 0.2115], ["Ga", 0.0, 0.25, 0.1692], ["Ga", 0.25, 0.0, 0.1692], ["Ga", 0.0, 0.75, 0.1692], ["Ga", 0.25, 0.5, 0.1692], ["Ga", 0.5, 0.25, 0.1692], ["Ga", 0.75, 0.0, 0.1692], ["Ga", 0.5, 0.75, 0.1692], ["Ga", 0.75, 0.5, 0.1692], ["P", 0.125, 0.125, 0.1269], ["P", 0.375, 0.375, 0.1269], ["P", 0.125, 0.625, 0.1269], ["P", 0.375, 0.875, 0.1269], ["P", 0.625, 0.125, 0.1269], ["P", 0.875, 0.375, 0.1269], ["P", 0.625, 0.625, 0.1269], ["P", 0.875, 0.875, 0.1269], ["Ga", 0.0004, 0.9964, 0.0853], ["Ga", 0.25, 0.2501, 0.0842], ["Ga", 0.997, 0.5036, 0.0842], ["Ga", 0.2506, 0.7539, 0.084], ["Ga", 0.4965, 0.0032, 0.0829], ["Ga", 0.7487, 0.2511, 0.0832], ["Ga", 0.5023, 0.4977, 0.0844], ["Ga", 0.749, 0.7502, 0.084], ["P", 0.1225, 0.3779, 0.0418], ["P", 0.3675, 0.1282, 0.0377], ["P", 0.1262, 0.8769, 0.0412], ["P", 0.3843, 0.6335, 0.0429], ["P", 0.6264, 0.3819, 0.0385], ["P", 0.8666, 0.1119, 0.0457], ["P", 0.6238, 0.8772, 0.0429], ["P", 0.8719, 0.624, 0.0412], ["Ga", 0.9977, 0.2317, 0.0071], ["Ga", 0.2051, 0.0315, 0.9976], ["Ga", 0.9814, 0.7679, 0.0015], ["Ga", 0.2721, 0.4908, 0.0082], ["Ga", 0.4831, 0.2726, 0.9988], ["Ga", 0.7641, 0.9763, 0.998], ["Ga", 0.5209, 0.7455, 0.9978], ["Ga", 0.7314, 0.5293, 0.9949], ["O", 0.2707, 0.8363, 0.7819], ["O", 0.4415, 0.5278, 0.7697], ["O", 0.8542, 0.559, 0.5705], ["O", 0.2245, 0.9692, 0.9325], ["O", 0.131, 0.1244, 0.4433], ["O", 0.3253, 0.7826, 0.8919], ["O", 0.0451, 0.1192, 0.8912], ["O", 0.7413, 0.5058, 0.853], ["O", 0.11, 0.2912, 0.7727], ["O", 0.1415, 0.9379, 0.5895], ["O", 0.5873, 0.1126, 0.8776], ["Si", 0.3619, 0.1657, 0.5908], ["Si", 0.7101, 0.0043, 0.7142], ["O", 0.5312, 0.3897, 0.6386], ["O", 0.7139, 0.0082, 0.6647], ["Si", 0.3127, 0.6639, 0.6626], ["O", 0.2564, 0.2061, 0.7147], ["Si", 0.1789, 0.1733, 0.7557], ["O", 0.8608, 0.716, 0.7296], ["O", 0.6465, 0.149, 0.4493], ["O", 0.8629, 0.311, 0.9862], ["O", 0.7881, 0.806, 0.8008], ["O", 0.9338, 0.0775, 0.8117], ["O", 0.4139, 0.961, 0.831], ["O", 0.0516, 0.4463, 0.7109], ["Si", 0.8463, 0.3397, 0.9378], ["O", 0.5143, 0.2011, 0.9501], ["Si", 0.9866, 0.7915, 0.7281], ["Si", 0.159, 0.7912, 0.5943], ["O", 0.956, 0.9229, 0.4631], ["O", 0.8059, 0.9514, 0.8714], ["O", 0.454, 0.8631, 0.5295], ["Si", 0.0333, 0.2692, 0.8815], ["Si", 0.2573, 0.6522, 0.8826], ["O", 0.4549, 0.9814, 0.9164], ["O", 0.2773, 0.7714, 0.4756], ["O", 0.6833, 0.3774, 0.5754], ["O", 0.6652, 0.9965, 0.8124], ["O", 0.7848, 0.2315, 0.9099], ["O", 0.8701, 0.9006, 0.5373], ["Si", 0.9959, 0.5763, 0.5856], ["Si", 0.555, 0.5322, 0.6507], ["O", 0.5807, 0.6329, 0.4548], ["O", 0.3448, 0.1832, 0.6404], ["O", 0.021, 0.8771, 0.9042], ["O", 0.9974, 0.8814, 0.7682], ["O", 0.6749, 0.8678, 0.7287], ["O", 0.6325, 0.9428, 0.5885], ["O", 0.2417, 0.7672, 0.6357], ["O", 0.8159, 0.7276, 0.4771], ["Si", 0.7051, 0.0463, 0.6164], ["O", 0.3146, 0.5939, 0.84], ["Si", 0.5202, 0.9706, 0.5564], ["Si", 0.7106, 0.5253, 0.5746], ["O", 0.9525, 0.4703, 0.7839], ["O", 0.1236, 0.0915, 0.6588], ["O", 0.647, 0.6624, 0.971], ["Si", 0.3523, 0.8813, 0.9282], ["O", 0.2389, 0.9796, 0.5154], ["O", 0.9884, 0.3512, 0.9205], ["Hf", 0.2183, 0.6145, 0.5126], ["O", 0.8816, 0.8793, 0.9795], ["Si", 0.5639, 0.0793, 0.9287], ["Si", 0.1009, 0.9913, 0.6936], ["Si", 0.3257, 0.503, 0.8], ["O", 0.4103, 0.9651, 0.4573], ["O", 0.9252, 0.285, 0.8469], ["O", 0.2249, 0.9278, 0.7094], ["Si", 0.1143, 0.9844, 0.8946], ["Si", 0.7224, 0.8722, 0.8404], ["O", 0.4992, 0.1658, 0.8046], ["O", 0.5675, 0.0754, 0.524], ["O", 0.6447, 0.7717, 0.8655], ["O", 0.6708, 0.4269, 0.7676], ["O", 0.23, 0.164, 0.5684], ["Si", 0.7388, 0.7607, 0.7561], ["Si", 0.2211, 0.2048, 0.6656], ["Si", 0.6293, 0.1232, 0.7868], ["Si", 0.8871, 0.0455, 0.5488], ["O", 0.6736, 0.0163, 0.9522], ["O", 0.226, 0.5457, 0.6665], ["Hf", 0.8056, 0.127, 0.8583], ["O", 0.3932, 0.4172, 0.9742], ["O", 0.3932, 0.5715, 0.5122], ["Si", 0.1606, 0.0395, 0.5528], ["Si", 0.4107, 0.4755, 0.9258], ["O", 0.7131, 0.9386, 0.4782], ["Si", 0.464, 0.0934, 0.8473], ["O", 0.5262, 0.4199, 0.4718], ["O", 0.6625, 0.5794, 0.6192], ["O", 0.153, 0.3251, 0.6502], ["O", 0.6367, 0.6608, 0.7642], ["Si", 0.9473, 0.0204, 0.7682], ["O", 0.6302, 0.5725, 0.535], ["Si", 0.0096, 0.7285, 0.9118], ["Si", 0.2424, 0.7978, 0.7344], ["O", 0.2303, 0.7421, 0.5542], ["Si", 0.0773, 0.4353, 0.7606], ["O", 0.8021, 0.1285, 0.5172], ["O", 0.2899, 0.5639, 0.9225], ["O", 0.3892, 0.8205, 0.9713], ["O", 0.8766, 0.3809, 0.4468], ["Si", 0.3457, 0.8951, 0.4948], ["O", 0.0282, 0.7194, 0.5974], ["O", 0.7295, 0.219, 0.8067], ["O", 0.0914, 0.5348, 0.5494], ["O", 0.1072, 0.1461, 0.9769], ["O", 0.1237, 0.5943, 0.4543], ["O", 0.4389, 0.621, 0.6414], ["O", 0.1147, 0.7183, 0.7291], ["O", 0.8721, 0.6842, 0.9028], ["Si", 0.3072, 0.3029, 0.8605], ["Hf", 0.8026, 0.4024, 0.8103], ["Si", 0.6826, 0.0784, 0.4924], ["O", 0.1628, 0.3217, 0.8668], ["O", 0.1988, 0.5127, 0.7735], ["O", 0.0624, 0.083, 0.7365], ["O", 0.4156, 0.0295, 0.5852], ["O", 0.246, 0.0822, 0.7868], ["O", 0.0586, 0.6938, 0.9578], ["O", 0.6206, 0.1033, 0.7371], ["Si", 0.1071, 0.459, 0.6645], ["O", 0.343, 0.7205, 0.7088], ["Si", 0.5781, 0.3041, 0.6007], ["O", 0.8409, 0.0402, 0.7344], ["Si", 0.2752, 0.9553, 0.8128], ["O", 0.3402, 0.3627, 0.8161], ["O", 0.1109, 0.6672, 0.8792], ["Si", 0.5344, 0.5489, 0.4973], ["O", 0.1776, 0.9533, 0.85], ["O", 0.5806, 0.5333, 0.6998], ["Si", 0.8442, 0.8673, 0.4886], ["O", 0.0102, 0.5027, 0.6298], ["O", 0.3888, 0.3618, 0.8958], ["O", 0.0256, 0.0885, 0.5412], ["O", 0.6338, 0.1758, 0.6166], ["Hf", 0.6998, 0.621, 0.8992], ["O", 0.5314, 0.5444, 0.9128], ["O", 0.8404, 0.0642, 0.5964], ["O", 0.3415, 0.1596, 0.8642], ["O", 0.9955, 0.8889, 0.6881], ["O", 0.4547, 0.2706, 0.5741], ["Si", 0.5799, 0.5305, 0.7503], ["O", 0.7698, 0.47, 0.9406]]}, "definitions": "The barrier for holes is the channel's valence edge less the insulator's, and that for electrons is the insulator's conduction edge less the channel's. By our own rule, the glass's valence edge passes over one filled level for every 20 anions, which in oxides usually puts it 0.2 to 0.7 eV under the highest, and with nitrogen can put it further. Its conduction edge passes over up to as many empty levels that are spread over fewer than ten atoms.", "run_times": ["r²SCAN and HSE06 on the channel's crystal in our DFT code (8 atoms): 15 s on 16 vCPUs (AMD EPYC).", "melt, quench and vibrations of the glass with PET-MAD, 6 runs (114 atoms): 2,569 to 2,647 s each on 4 vCPUs (AMD EPYC).", "r²SCAN relaxation of the glass in our DFT code, 6 runs (114 atoms): 123 to 323 s each on 16 vCPUs (AMD EPYC, Intel Xeon).", "levels of the glass in our DFT code, once with HSE06 and twice with dielectric-dependent PBE0, 6 runs (114 atoms): 223 to 369 s each on 16 vCPUs (AMD EPYC, Intel Xeon).", "melt and quench of the insulator on the channel with PET-MAD, 10 runs (232 atoms): 702 to 1,213 s each on 16 vCPUs (Intel Xeon).", "r²SCAN relaxation of the stack in our DFT code, 10 runs (232 atoms): 145 to 321 s each on 16 vCPUs (AMD EPYC, Intel Xeon)."]}